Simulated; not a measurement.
{"formula": "Ru2ZnSi", "space_group": "Cmcm", "property": "band gap", "method": {"name": "HSE06, without phonons or spin–orbit coupling", "program": "dft", "known_error": "In our tests HSE06 closed several narrow gaps, of up to 0.3 eV, and an optical one of 0.75 eV. A zero can also be false where the real crystal has a lower symmetry."}, "structure": {"cell": {"a": 2.919, "b": 10.508, "c": 6.98}, "sites": [["Ru", "8f", 0, 0.1342, 0.0161], ["Zn", "4c", 0, 0.4801, 0.25], ["Si", "4c", 0, 0.7302, 0.25]], "relaxed_in": "r²SCAN", "starting_structure": "a calculated one from the Alexandria database"}, "values": {"band_gap_eV": 0.0}, "ground_state": {"method": "r²SCAN", "program": "dft", "energy_above_hull_meV_per_atom": 31, "band_gap_eV": 0.0, "magnetic_order": "none"}, "run_times": {"this_property": ["HSE06 single point with band energies (8 atoms, 144 k-points, bands at 12 k-points): 18 s on 16 vCPUs (AMD EPYC)."]}}